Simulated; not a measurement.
{"material": "amorphous Ge₄₃Te₅₇", "family": "infrared chalcogenide glasses", "design": {"base": "Ge", "second": "Te", "second_percent": 57, "third": null, "third_percent": 0, "fourth": null, "fourth_percent": 0}, "nominal_atomic_percent": {"Ge": 43.0, "Te": 57.0}, "method": "One cell of this glass, which learned potentials quenched from the melt and DFT then relaxed. One cell's values scatter about the glass's. The melts were cooled under a load, which was chosen to bring six trial glasses near their measured densities. So fast a quench leaves more disorder than a real glass has, and the composition may really crystallise or unmix. VASP then calculated the cells in r²SCAN+rVV10 at one k-point, without spin. A cell counts as relaxed if no force is over 0.15 eV/Å. A learned potential proposes how the ions follow a strain or a field, and directions in which it slides are pinned. That can leave one cell's modulus a fifth too high. The moduli are Voigt's averages, an upper bound. Neighbours are counted within 0.4 Å of the sum of their covalent radii but not across four-membered rings, and their means are over the atoms. The mean bond length averages each kind of bond's median. The formation energy is from the elements' crystals and molecules, whose runs had their own cutoff and k-meshes, with no correction. The electrons' responses are plain r²SCAN's. The spectrum is of independent electrons on a finer mesh, with the empty bands raised by HSE06's shift. Tauc's line is fitted where α is 100,000 to 400,000 per cm. The index is at 1550 nm, from that spectrum alone. The index leaves out the defects' absorption, below the Tauc gap or under 0.25 eV in r²SCAN. A nearly gapless cell's index can be a fifth from the others'.", "check_against_measurements": {"summary": "Against measurements on chalcogenide films and glasses, this method's mean error, and its root-mean-square error in a change, were: density 3% low and 4% (32 cases, and 1 with no value); Young's modulus 14% low and 20% (32 cases); index 7% high and 11% (18 cases); dielectric constant κ 4% high and 24% (8 cases, and 2 with no value); Tauc gap 22% low and 29% (27 cases). Over amorphous materials of all sorts, they were 1% high and 2% for 50 bond lengths, and 1% high and 13% for 53 coordination numbers. Between like materials the Tauc gap did no better than predicting no change. There were too few cases to judge dielectric constant κ. No formation energy or thermal conductivity was compared.", "properties": {"density": {"bar": "met", "least_change_taken_as_resolved": "10%"}, "Young's modulus": {"bar": "missed, with an error in a change of 20%, against a bar of 13% and 44% for predicting no change", "least_change_taken_as_resolved": "22%"}, "refractive index": {"bar": "missed, with an error in a change of 11%, against a bar of 3.5% and 22% for predicting no change", "least_change_taken_as_resolved": "13%"}, "mean bond length": {"bar": "missed, with an error in a change of 2.7% among films, against a bar of 2% and 22% for predicting no change", "least_change_taken_as_resolved": "4%"}, "mean coordination number": {"bar": "missed, with an error in a change of 13% (15% among films), against a bar of 10% and 69% for predicting no change", "least_change_taken_as_resolved": "17%"}}, "failed": {"Tauc gap, between like materials": "an error in a change of 29%, against a bar of 9% and 24% for predicting no change"}}, "atoms_in_the_cell": {"Ge": 43, "Te": 57}, "density_g_per_cm3": 5.483, "youngs_modulus_gpa": 29.23, "mean_coordination": 2.88, "mean_bond_length_angstrom": 2.722, "formation_energy_ev_per_atom": 0.052, "refractive_index": 4.725, "tauc_gap_ev": 0.492, "bulk_modulus_gpa": 21.092, "shear_modulus_gpa": 11.517, "electronic_dielectric_constant": 17.498, "hse06_gap_between_levels_at_gamma_ev": 0.721, "failures": [], "structure_from_the_learned_potential": {"cubic_cell_side_angstrom": 14.444, "positions_angstrom": {"Ge": [[1.612, 4.579, 9.428], [13.806, 12.565, 7.514], [2.987, 1.778, 7.165], [0.462, 12.913, 3.623], [10.611, 9.895, 3.6], [12.32, 9.0, 0.389], [13.362, 8.26, 10.649], [5.603, 13.34, 6.949], [13.463, 9.089, 5.259], [9.439, 7.123, 9.665], [3.65, 13.161, 2.902], [2.624, 9.317, 3.687], [6.935, 0.642, 2.645], [4.079, 10.42, 14.385], [5.745, 1.294, 9.696], [10.434, 13.162, 2.191], [12.305, 0.065, 13.913], [9.136, 5.406, 11.436], [5.59, 11.84, 10.233], [1.165, 7.228, 2.464], [12.525, 0.806, 5.592], [5.133, 9.179, 3.106], [8.5, 4.782, 6.757], [9.977, 9.209, 10.915], [2.662, 7.635, 11.53], [12.922, 11.885, 11.553], [1.641, 5.828, 6.829], [1.449, 1.252, 0.216], [5.722, 4.513, 13.098], [11.987, 5.894, 2.593], [8.737, 2.003, 12.5], [14.421, 1.394, 11.309], [11.784, 4.19, 9.376], [12.125, 2.394, 1.031], [9.063, 13.16, 13.147], [6.217, 10.85, 6.991], [2.143, 10.063, 10.538], [11.742, 3.254, 5.42], [8.846, 3.902, 2.911], [4.257, 4.932, 4.275], [4.441, 5.889, 0.545], [8.066, 12.62, 9.995], [0.43, 10.405, 6.782]], "Te": [[7.633, 0.179, 8.006], [6.501, 3.219, 1.95], [7.732, 6.465, 13.441], [8.914, 11.882, 3.796], [9.917, 8.363, 1.67], [2.484, 4.855, 2.036], [12.622, 14.373, 3.02], [10.259, 4.571, 0.801], [13.691, 6.613, 0.607], [6.902, 9.291, 5.024], [4.569, 0.535, 5.192], [10.964, 8.926, 5.984], [6.416, 8.126, 11.464], [3.914, 11.963, 12.291], [13.949, 3.01, 8.629], [0.196, 9.945, 12.531], [13.397, 3.545, 3.139], [11.763, 6.644, 8.522], [6.32, 10.538, 1.175], [0.598, 14.366, 6.051], [4.517, 5.837, 10.928], [9.992, 2.927, 7.967], [0.454, 13.69, 13.359], [6.016, 6.75, 2.504], [11.296, 7.739, 12.6], [5.154, 14.056, 0.866], [0.546, 6.022, 11.481], [14.199, 6.606, 4.818], [10.777, 0.174, 11.558], [6.809, 0.133, 12.205], [7.48, 3.546, 10.621], [7.489, 6.794, 8.024], [4.826, 9.66, 8.928], [11.369, 13.321, 6.967], [1.882, 0.802, 2.781], [2.121, 11.234, 1.528], [11.459, 11.958, 0.112], [4.876, 3.522, 8.049], [3.934, 13.59, 8.957], [3.749, 7.121, 5.835], [8.126, 10.414, 12.25], [6.592, 3.239, 5.9], [2.954, 7.982, 14.183], [13.176, 10.402, 3.018], [9.463, 5.868, 4.572], [3.849, 1.639, 13.693], [9.115, 0.535, 0.877], [9.656, 1.87, 4.3], [2.509, 2.368, 10.916], [11.36, 4.084, 11.943], [8.572, 10.844, 7.983], [0.903, 8.543, 8.504], [1.922, 3.508, 5.408], [0.294, 13.066, 9.891], [14.3, 3.16, 13.867], [2.631, 11.263, 5.654], [11.702, 10.556, 9.52]]}}, "structure_relaxed_by_dft": {"cubic_cell_side_angstrom": 14.657, "positions_angstrom": {"Ge": [[1.685, 4.638, 9.573], [13.951, 12.703, 7.571], [3.121, 1.792, 7.333], [0.518, 13.207, 3.758], [10.771, 10.056, 3.533], [12.276, 9.098, 0.313], [13.557, 8.346, 10.74], [5.603, 13.541, 7.224], [13.555, 9.214, 5.33], [9.492, 7.158, 9.785], [3.79, 13.217, 2.775], [2.817, 8.882, 4.289], [7.183, 0.681, 2.525], [4.014, 10.606, 14.624], [5.813, 1.327, 9.93], [10.836, 13.465, 2.152], [12.479, 0.26, 13.769], [9.303, 5.395, 11.587], [5.635, 11.964, 10.446], [1.043, 7.621, 2.491], [12.656, 0.848, 5.717], [5.199, 9.243, 3.309], [8.577, 4.811, 6.786], [10.085, 9.244, 11.05], [2.717, 7.759, 11.669], [13.013, 11.947, 11.648], [1.58, 5.858, 7.014], [1.622, 1.257, 0.256], [5.746, 4.573, 13.382], [12.165, 6.081, 2.639], [9.076, 1.766, 12.506], [14.588, 1.891, 11.827], [11.976, 4.268, 9.387], [12.461, 2.474, 1.153], [9.263, 13.177, 13.543], [6.347, 11.063, 7.159], [2.085, 10.255, 10.678], [11.81, 3.372, 5.552], [9.033, 3.967, 2.889], [4.299, 4.958, 4.35], [4.437, 6.112, 0.609], [8.112, 12.783, 10.209], [0.323, 10.519, 6.867]], "Te": [[7.676, 0.131, 8.291], [6.708, 3.247, 1.821], [7.893, 6.477, 13.653], [9.177, 12.141, 3.621], [9.939, 8.514, 1.641], [2.439, 5.238, 2.244], [12.918, 0.12, 3.118], [10.554, 4.64, 0.824], [13.77, 6.81, 0.549], [7.072, 9.577, 5.126], [4.567, 0.41, 5.399], [11.016, 9.091, 5.956], [6.53, 8.176, 11.761], [3.901, 12.089, 12.482], [14.176, 3.31, 8.453], [0.167, 10.013, 12.638], [13.542, 3.746, 3.313], [11.8, 6.733, 8.567], [6.2, 10.74, 1.352], [0.557, 14.58, 6.194], [4.581, 5.909, 11.178], [10.025, 3.031, 8.146], [0.478, 14.192, 13.246], [6.132, 6.89, 2.529], [11.45, 7.757, 12.729], [5.318, 14.306, 0.806], [0.588, 6.1, 11.611], [14.4, 6.77, 4.83], [10.867, 14.304, 11.592], [7.088, 14.644, 12.459], [7.524, 3.531, 11.074], [7.523, 6.767, 8.138], [4.887, 9.844, 9.006], [11.528, 13.424, 6.932], [2.099, 0.753, 2.835], [2.04, 11.704, 1.238], [12.104, 12.384, 0.126], [5.085, 3.483, 8.183], [3.961, 13.834, 9.288], [3.892, 7.084, 6.107], [8.259, 10.469, 12.421], [6.766, 3.098, 5.985], [2.898, 8.18, 14.365], [13.353, 10.516, 3.061], [9.488, 5.968, 4.589], [3.988, 1.623, 13.793], [9.433, 0.603, 0.835], [9.757, 1.946, 4.368], [2.484, 2.463, 11.064], [11.538, 4.003, 11.954], [8.724, 11.082, 8.116], [0.884, 8.695, 8.608], [2.044, 3.554, 5.542], [0.091, 13.195, 9.973], [0.13, 3.333, 14.29], [2.519, 11.269, 5.632], [11.829, 10.574, 9.608]]}}, "run_times": ["melt and quench on a learned NEP in LAMMPS, and an anneal on PET-MAD-S 1.6, 6 runs (100 atoms): 816 to 1,167 s each on 4 vCPUs (Intel Xeon).", "r²SCAN+rVV10 relaxation in VASP, 4 runs (100 atoms): 527 to 2,730 s each on 16 vCPUs (AMD EPYC, Intel Xeon).", "r²SCAN response to a field in VASP, with no result: 60 s on 16 vCPUs (Intel Xeon).", "r²SCAN+rVV10 elastic constants in VASP, 4 runs (100 atoms): 691 to 1,778 s each on 16 vCPUs (AMD EPYC, Intel Xeon).", "HSE06 levels in VASP, 3 runs (100 atoms): 201 to 229 s each on 16 vCPUs (AMD EPYC, Intel Xeon).", "r²SCAN optical spectrum in VASP, 3 runs (100 atoms): 415 to 904 s each on 16 vCPUs (AMD EPYC).", "r²SCAN response to a field in VASP, 2 runs (100 atoms): 3,128 to 3,292 s each on 16 vCPUs (AMD EPYC).", "r²SCAN+rVV10 force constants in VASP, 2 runs (100 atoms): 483 to 620 s each on 16 vCPUs (AMD EPYC)."]}